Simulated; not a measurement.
{"formula": "Mg3Sb2", "space_group": "P-3m1", "property": "point defect", "of": {"defect": "Te on Sb's site"}, "method": {"name": "HSE06 supercell at one k-point, with the atoms held where r²SCAN+rVV10 left them after a search in PBEsol, and corrected for its size", "program": "VASP 6.6.1, with our DFT code for the band gap and the permittivities, and pydefect 0.10.1 for the correction", "known_error": "Twenty donors' levels were 0.13 eV from measured ones on average, but the eight deeper than 0.1 eV were 0.3 off and the worst 1.2."}, "notes": ["Charges from +1 to −1 were calculated, in a supercell of 50 atoms whose images lie 10.7 Å apart. There, at one mean-value k-point, away from Γ, VASP relaxed ten defect structures with PBEsol, and then, with r²SCAN+rVV10, the best at each charge that the defect held. A relaxation stops, often at its first step in the second functional, once it is predicted to gain under 4 meV more in the first or 8 meV in the second, and that gain is counted. One that runs out of steps may have up to 50 meV left. The size correction (after Kumagai and Oba) uses a static permittivity of 25 to 27 by axis.", "Only the nearest neighbours are listed, so longer bonds may be left out.", "A shallow level's depth isn't the hybrid's own, since the model takes its mass and permittivity from the study in r²SCAN.", "The remaining notes are on the crystal's structure and ground state.", "A real form can lie above another if it is made at high pressure or temperature. DFT can also misrank two forms, as r²SCAN puts rutile above anatase, and hcp Co above bcc.", "Without spin–orbit coupling, a narrow gap in r²SCAN+rVV10 of a compound of Sb, Te, Hg or Tl can be too wide as well as too narrow.", "With spin–orbit coupling a gap in r²SCAN+rVV10 is usually too narrow, so it needn't be nearer the real one than the gap without."], "caution": "Some of these results are doubtful; see the notes after them.", "values": {"host_band_gap_eV": 0.62, "stable_charges": [1, 0], "transition_levels": [{"charges": "+1/0", "above_valence_band_eV": 0.62, "below_conduction_band_eV": 0.0, "kind": "shallow donor"}]}, "structure": {"cell": {"a": 4.554, "c": 7.216}, "sites": [["Mg", "1a", 0, 0, 0], ["Mg", "2d", "1/3", "2/3", 0.3666], ["Sb", "2d", "1/3", "2/3", 0.7721]], "relaxed_in": "r²SCAN+rVV10", "starting_structure": "a measured one from the Crystallography Open Database"}, "ground_state": {"method": "r²SCAN+rVV10", "program": "our DFT code", "energy_above_hull_meV_per_atom": 7, "magnetic_order": "none"}, "notes_on_the_results": {"notes": ["VASP then ran HSE06 on two of the defect's structures and on the perfect cell, with the atoms held. Those are the states that were stable in r²SCAN or might become so, and the hybrid hasn't tested any other charge. The valence-band top is the perfect cell's highest level, moved by r²SCAN's step from its k-point to the true top, and the gap of 0.6 eV is HSE06's by our DFT code. These values leave out spin–orbit coupling, which narrows the ground state's gap by 0.12 eV.", "As the Fermi level rises through the gap, the defect's charge goes from +1 to 0. (+1/0) is shallow: no deeper state of its electron was found, and a hydrogen-like model with a calculated band mass of 0.22 free-electron masses binds it by under 0.01 eV. No negative state was found to be stable in the gap.", "Counting from the valence-band top, the study from r²SCAN+rVV10's energies, in the same gap, has (+1/0) shallow, under 0.01 eV from the conduction-band bottom by a hydrogen-like model.", "At a charge of +1, it has 7 Mg at 2.84 to 3.33 Å, where Sb had 7 Mg at 2.81 to 3.10 Å.", "In HSE06 some of the charge is in a band at a charge of 0, so that state is left out.", "At a charge of −1 the extra electrons spread widely from each of the search's usual starting structures that settled in PBEsol, whose conduction band lies too low. So four distorted starting structures were relaxed again at a k-point where that band lies 0.35 eV higher. None gave a settled structure with those electrons localised in the gap. A DX centre isn't ruled out.", "These further numbers aren't settled. A state at a charge of 0 isn't counted, since some of the charge is in a band. If it is counted, then by HSE06's own states, at +1 and 0, (+1/0) lies 0.03 eV inside the conduction band. The energy of so spread an electron depends on the cell. At its one k-point, the perfect crystal's lowest empty level lies 0.25 eV above the conduction-band bottom, and the electron gains up to 0.10 eV by exchange with itself.", "The remaining notes are on the crystal's structure and ground state.", "The crystal lies 7 meV per atom above another structure of this formula, one from the Materials Project in space group Ia-3."]}, "run_times": {"this_property": ["Our DFT code, r²SCAN single point, 2 runs (5 atoms): 3 s (100 k-points) and 4 s (320 k-points) on 4 vCPUs (AMD EPYC).", "Our DFT code, r²SCAN single point with band energies, 4 runs (5 atoms): from 4 s (240 k-points, bands at 12 k-points) to 7 s (240 k-points, bands at 118 k-points) on 4 vCPUs (AMD EPYC), summing to 23 s.", "Our DFT code, HSE06 single point with band energies (5 atoms, 144 k-points, bands at 2 k-points): 33 s on 16 vCPUs (AMD EPYC).", "Our DFT code, r²SCAN DFPT Γ-point phonons, permittivity and Born charges with their ground state (5 atoms, 144 k-points, 1,152-point k-mesh for the density and further k-points of its own for the field's response): 46 s on 16 vCPUs (AMD EPYC).", "pydefect, finite-size charge corrections, 10 runs: 2 to 3 s each on 4 vCPUs (AMD EPYC), summing to 23 s.", "Its runs, timed or not, include those on the perfect crystal, and the semilocal search for the defect's structures."]}}